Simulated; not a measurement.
{"formula": "KNbOCl4", "space_group": "C2", "property": "one free layer's structure and bands, and the energy to peel it off the crystal", "method": {"name": "r²SCAN+rVV10, with HSE06 for the gap that is marked so", "program": "dft", "known_error": "In our tests its exfoliation energies lay within the wide scatter of measurements for three crystals and 35% under the one measurement for a fourth, the gaps of 11 monolayers were on average a fifth narrower than tunnelling spectra give on a substrate (which itself narrows them), and the ionisation energies of three dichalcogenides were within 0.15 eV of the usual values on a substrate, so that with the narrow gaps their affinities came out 0.4 to 0.6 eV too large, while wide-gap BN's ionisation energy was 1.5 eV too small. Those tests were all without HSE06."}, "notes": ["X lies along the layer's a, and Y along its b.", "The layer's values leave out spin–orbit coupling.", "The shortest contact between the crystal's layers is Cl–Cl.", "The layer was relaxed with about 14 Å of vacuum between its images, keeping its symmetry, and wasn't tested for distortions or unstable vibrations. Its cell is converged to about 0.3% by its stress, with any steps made between relaxations in fixed cells.", "The space group and the ground state are the bulk crystal's, as are the sizes of the errors in the later notes, though their warnings about the method hold for the layer too.", "The remaining notes are on the crystal's structure and ground state.", "The gap of a halide in r²SCAN+rVV10 is typically 25 to 35% too narrow, by our tests."], "caution": "Some of these results are doubtful; see the notes after them.", "structure": {"free_layer": {"layer_group_in_its_standard_setting": "pm2m", "cell": {"a": 3.988, "b": 7.118, "gamma": 90.0}, "columns": ["element", "x", "y", "height_Å"], "atoms": [["K", 0.0004, 0.0, 0.0], ["Nb", 0.4409, 0.5, 0.0], ["O", 0.9995, 0.5, 0.0], ["Cl", 0.5073, 0.2626, -1.676], ["Cl", 0.5073, 0.7374, -1.676], ["Cl", 0.5073, 0.2626, 1.676], ["Cl", 0.5073, 0.7374, 1.676]], "relaxed_in": "r²SCAN+rVV10"}, "bulk_crystal": {"cell": {"a": 12.165, "b": 3.996, "c": 7.144, "beta": 107.76}, "sites": [["K", "2a", 0, 0, 0], ["Nb", "2b", 0, 0.5613, 0.5], ["O", "2b", 0, 1.0016, 0.5], ["Cl", "4c", 0.1415, 0.493, 0.3334], ["Cl", "4c", 0.1463, 0.4933, 0.8106]], "relaxed_in": "r²SCAN+rVV10", "starting_structure": "a calculated one, made by putting other elements into a structure from the Materials Project or the Crystallography Open Database and relaxing it with the learned potential PET-OMat"}}, "values": {"exfoliation_energy_meV_per_Å2": 13.0, "exfoliation_energy_meV_per_atom": 53, "layer_band_gap_eV": 2.83, "layer_gap_is_direct": false, "layer_least_direct_gap_eV": 2.93, "layer_valence_top_at": "X", "layer_conduction_bottom_at": "Γ", "layer_band_gap_hse06_eV": 3.7, "layer_ionisation_energy_eV": 8.2, "layer_electron_affinity_eV": 5.37, "layer_magnetic_order": "none", "layer_thickness_between_outermost_nuclei_Å": 3.35, "layer_strain_when_freed_percent": {"least": -0.4, "greatest": -0.2}, "layer_spacing_in_the_crystal_Å": 5.79, "shortest_contact_between_layers_Å": 3.58}, "ground_state": {"method": "r²SCAN+rVV10", "program": "dft", "energy_above_hull_meV_per_atom": 0, "magnetic_order": "none"}, "notes_on_the_results": {"notes": ["Where the edges lie is less sure than the gap, since other valleys may come close.", "In HSE06, by the DFT code, at the same positions and without spin–orbit coupling, the layer's gap is 3.70 eV, indirect by 0.11 eV. The crystal's gap in HSE06 is 3.68 eV."]}, "run_times": {"this_property": ["r²SCAN+rVV10 single point, 8 runs (7 atoms): from 9 s to 18 s (both of those: 120 k-points) on 4 vCPUs (AMD EPYC), summing to 1.7 min.", "r²SCAN+rVV10 relaxation in a fixed cell (7 atoms, 24 k-points, cell with vacuum, 6 steps): 9 s on 16 vCPUs (AMD EPYC).", "r²SCAN+rVV10 relaxation in a fixed cell, 3 runs (7 atoms, 24 k-points, cell with vacuum): from 11 s (5 steps) to 19 s (6 steps) on 4 vCPUs (AMD EPYC), summing to 42 s.", "r²SCAN+rVV10 single point with band energies (7 atoms, 24 k-points, bands at 45 k-points, cell with vacuum): 9 s on 16 vCPUs (AMD EPYC).", "r²SCAN+rVV10 single point with band energies (7 atoms, 24 k-points, bands at 20 k-points, cell with vacuum): 14 s on 4 vCPUs (AMD EPYC).", "HSE06 single point (7 atoms, 24 k-points, cell with vacuum): 12 s on 32 vCPUs (AMD EPYC).", "HSE06 single point with band energies (7 atoms, 72 k-points, bands at 2 k-points): 13 s on 16 vCPUs (AMD EPYC).", "Together these used 25 vCPU-minutes."]}}